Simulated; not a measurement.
{"formula": "Ba5CrN5", "space_group": "C2/m", "property": "infrared spectrum", "method": {"name": "r²SCAN+rVV10, from the harmonic vibrations at Γ and the Born charges, with the response to a field in r²SCAN", "program": "dft", "known_error": "In our tests of r²SCAN on 200 measured infrared and Raman lines of 41 crystals, half of the frequencies were within 1.6% and nine in ten within 7%, soft ones worst, but no intensity was compared with a measurement."}, "notes": ["By symmetry, the optical modes are 18Ag + 15Bg, seen in Raman spectra alone; and 13Au + 17Bu, seen in infrared spectra alone.", "Only a few kinds of bond are examined in naming a mode's motion, so it may also stretch others.", "The lines are at their harmonic, transverse frequencies. Stability away from Γ wasn't calculated. Intensities are areas, averaged over directions and for a mole of the formula as it's written. A relative one has the largest as 100, and is null where symmetry forbids the line. Brackets give the direction of the field that is absorbed. Only the main shares of the kinetic energy are given."], "caution": "Some of these results are doubtful; see the notes after them.", "values": {"infrared_active_lines": 30, "strongest_line_cm-1": null}, "structure": {"cell": {"a": 10.524, "b": 11.676, "c": 9.368, "beta": 111.1}, "sites": [["Ba", "4i", 0.0758, 0, 0.2019], ["Ba", "4i", 0.3363, 0, 0.0065], ["Ba", "4i", 0.3873, 0, 0.6157], ["Ba", "8j", 0.1705, 0.2647, 0.7562], ["Cr", "4g", 0, 0.2424, 0], ["N", "4i", 0.3496, 0, 0.3111], ["N", "8j", 0.0589, 0.3281, 0.1622], ["N", "8j", 0.1299, 0.1535, 0.9922]], "relaxed_in": "r²SCAN+rVV10", "starting_structure": "a calculated one from the Materials Project"}, "ground_state": {"method": "r²SCAN+rVV10", "program": "dft", "energy_above_hull_meV_per_atom": 0, "magnetic_order": "none"}, "notes_on_the_results": {"notes": ["In r²SCAN+rVV10 the gap is only 0.21 eV, under the 0.3 eV that we ask of an infrared spectrum. So the spectrum's numbers are only as calculated, and none but the number of lines counts as a value.", "The second strongest line, at 766 cm⁻¹, is 89% as strong as the strongest, so a small error could make them change places.", "The Born charges, as means over directions and each element's atoms, are 2.54 for Ba, 2.35 for Cr and −3.01 for N. A line's dipole needn't follow from the mean Born charges, since their principal values run from 1.25 to 3.78 for Ba and from −4.81 to −1.66 for N.", "The remaining notes are on the crystal's structure and ground state.", "In r²SCAN+rVV10, a gap as narrow as this crystal's is often half the real one, or less."]}, "run_times": {"this_property": ["r²SCAN+rVV10 finite-difference Γ-point phonons with their ground state (22 atoms, 96 k-points): 16 min on 16 vCPUs (AMD EPYC).", "r²SCAN DFPT permittivity and Born charges with their ground state (22 atoms, 96 k-points, further k-points of its own for the field's response): 10 min on 16 vCPUs (AMD EPYC).", "Together these used 7.1 vCPU-hours."]}}